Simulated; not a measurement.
{"formula": "Ag2Sc2PaS6", "space_group": "C2/m", "property": "magnetic ground state among collinear orders", "method": {"name": "r²SCAN", "program": "dft", "known_error": "On compounds of Ce, Yb and the actinides in our tests, it told rightly whether a magnet has a net moment or is an antiferromagnet in 29 of 41, and gave moments to 30 of 43 that have no magnetic order. Its competing phases and elements may have used any of our builds. Put on one zero, their energies agreed within 0.13 meV per atom in nine of ten, but about one magnetic run in fifty ended in another state."}, "notes": ["The moments are spins alone, and a site's is that within a sphere whose radius is about 0.4 of its atom's shortest bond.", "The values with spin–orbit coupling rest on a further run, with no atom moved and the spins started along c. All the others leave it out.", "Few compounds of Pa have been made, so a missing competing phase is likelier than usual.", "A partly filled 5f shell has several states in r²SCAN, and a calculation can end in one that is up to 0.1 eV per atom above the lowest, with another gap and another ranking of the magnetic orders.", "The moments on protactinium are the spins alone, without the orbital moment, which opposes the spin and is usually as large or larger. The real moments on protactinium, and their order, may be quite different, or they may vanish.", "r²SCAN puts the filled 5f levels of protactinium too high and the empty ones too low, so the real gap may be much wider than r²SCAN's."], "caution": "Some of these results are doubtful; see the notes after them.", "structure": {"cell": {"a": 6.675, "b": 11.618, "c": 6.497, "beta": 98.54}, "sites": [["Ag", "4g", 0, 0.1261, 0], ["Sc", "4h", 0, 0.3361, 0.5], ["Pa", "2c", 0, 0, 0.5], ["S", "4i", 0.3118, 0, 0.2778], ["S", "8j", 0.2036, 0.1757, 0.7195]], "relaxed_in": "r²SCAN", "starting_structure": "a calculated one from the Alexandria database"}, "values": {"magnetic_order": "antiferromagnetic", "kind_of_order_is_decided_in_this_method": true, "net_moment_μB_per_formula_unit": 0.0, "site_moments_μB": {"Pa": [0.8, -0.8]}, "with_spin_orbit": {"sizes_of_spin_moments_μB": {"Pa": 0.7}}, "without_it_on_the_same_k_points": {"sizes_of_spin_moments_μB": {"Pa": 0.8}}, "list_of_orders": [{"order": "the ground state's order (spins opposed in all of the Pa–Pa pairs at 6.50 Å, none at 6.67 Å and none at 6.70 Å)", "energy_meV_per_magnetic_atom": -7.4}, {"order": "spins opposed in all of the Pa–Pa pairs at 6.50 Å, none at 6.67 Å and all at 6.70 Å", "energy_meV_per_magnetic_atom": -3.9}, {"order": "spins opposed in all of the Pa–Pa pairs at 6.50 Å, all at 6.67 Å and half at 6.70 Å", "energy_meV_per_magnetic_atom": -2.4}, {"order": "spins opposed in none of the Pa–Pa pairs at 6.50 Å, all at 6.67 Å and half at 6.70 Å", "energy_meV_per_magnetic_atom": -0.6}, {"order": "parallel spins", "energy_meV_per_magnetic_atom": 0}]}, "ground_state": {"method": "r²SCAN", "program": "dft", "energy_above_hull_meV_per_atom": 54}, "notes_on_the_results": {"notes": ["By their coarse meshes of k-points, the list's energies can be several meV off.", "Spins are opposed in all of the Pa–Pa pairs at 6.50 Å and in none at 6.67 Å. The spins form alternating (001) layers, 6.4 Å apart. With its spins parallel, the net moment is 1.00 μB per formula unit, which counts the spin outside the spheres too.", "This is the lowest state found from seven collinear starts. The list's distances and energies, per Pa, are from rougher runs with fewer k-points, on the structure relaxed from parallel spins. With the full k-points, and relaxed only where that promised a gain, this state lies 7.3 meV per Pa below parallel spins. Relaxing this order promised next to no gain, so its structure is the one to which the parallel start relaxed. The list leaves out further states, from +0.5 up."]}}